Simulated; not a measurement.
{"reaction": "PbF2 → PbF + F", "what": "Loss of F from lead difluoride as a radical, in the gas", "about": "Each species is calculated as one uncharged molecule in vacuum, in its lowest form found, whatever its form in a real solid, liquid or vapour. Molecules are chosen to fill series, and some have never been made.", "series": ["Loss of F from MF2 as a radical, in the gas", "Loss of X from PbX2 as a radical, in the gas", "Loss of F from PbFₙ as a radical, in the gas"], "method": {"program": "The DFT code, in Gaussian basis sets, with all electrons and scalar relativity (X2C).", "structures": "Shapes, conformers and spins were searched with the learned potential OrbMol-v2. The lowest few of each spin were then relaxed in PBE0-D3(BJ), which also gave the harmonic vibrations. That used x2c-TZVPPall on C and H, and the energies' basis on other atoms.", "energies": "Single points on those structures, each with a search for lower electronic states, in x2c-TZVPPall (quadruple zeta from K on) with added diffuse functions, and with no counterpoise correction. Open shells are unrestricted, and so is a singlet where that lowers it. Each species has the spin that is lowest in ωB97M-V, which is the main method. ωB97M(2) is a double hybrid.", "CCSD(T)": "On restricted Hartree–Fock orbitals, in x2c-TZVPPall, plus MP2's change on going to x2c-QZVPPall with added diffuse functions. Hf to Hg instead have cc-pwCVTZ-PP and cc-pwCVQZ-PP, with core potentials. The valence is correlated, with any shells just under it, and the rest is frozen. It isn't extrapolated to a complete basis.", "thermal_terms": "An ideal gas at 1 bar, of rigid rotors with PBE0-D3(BJ)'s unscaled harmonic vibrations. The entropy of modes under about 100 cm⁻¹ is damped by Grimme's formula. Only one conformer counts, so entropies and free energies of floppy molecules are rough. All the methods share these terms, and the spin–orbit shift.", "charges_and_bond_orders": "Intrinsic charges and spin populations come from the DFT code's own form of intrinsic atomic orbitals, and bond orders are Wiberg–Mayer indices in similar orbitals.", "spin_orbit_coupling": "Its shift is that of self-consistent two-component PBE0, in a triple-zeta basis with spin–orbit core potentials on heavy atoms. A light degenerate radical has its first-order lowering instead, and a free F, Cl or Br atom has its hydride's shift plus that lowering (an atom's from the DFT code's built-in PBE atom)."}, "check_against_measurements": "On 36 measured main-group bond enthalpies (nearly all to H, halogens or alkyls, and none of them to Ga or In), ωB97M-V is off by a mean of 10 kJ/mol (3.1%), and passes the marks that were set beforehand. Its changes between like molecules are 18% off, and 40 of the 40 clear ones have the right sign. The other methods' mean errors are PBE0-D3(BJ) 4.7% on 39, r²SCAN-D4 5.4% on 39, ωB97M(2) 3.3%, CCSD(T) 3.3% on 38. Cases that the two ωB97M functionals were probably fitted to don't count for those.", "check_of_the_search": "Of 139 random reactions that were searched again, with 2.5 times the effort and other random starts, 0 of 263 species and 2 of 32 saddles came out over 4 kJ/mol lower. The largest fall in a barrier was 41 kJ/mol (13%). The reaction enthalpies moved by a mean of 0.1 kJ/mol (0.04%). That leaves out 1 whose repeat hadn't ended.", "doubts": ["PbF has a degenerate ground state, whose spin–orbit lowering (about 39 kJ/mol to first order) is treated only roughly, and may be missed in part or wholly. Every method shares that error."], "products_less_reactants": {"enthalpy_at_298_K_kJ_per_mol": {"ωB97M-V": 427.3, "PBE0-D3(BJ)": 419.8, "r²SCAN-D4": 434.8, "ωB97M(2)": 430.0, "CCSD(T)": 426.8}, "agreement": "The 5 values agree on its sign. They span 15 kJ/mol, or 4% of ωB97M-V's.", "its_parts_kJ_per_mol": {"ωB97M-V electronic energy": 486.8, "spin–orbit shift": -58.4, "PBE0-D3(BJ) zero-point energy": -4.3, "heating to 298 K": 3.1}, "PBE0-D3(BJ)_entropy_at_298_K_J_per_mol_K": 116, "ωB97M-V_Gibbs_energy_at_1_bar_kJ_per_mol": {"298 K": 393, "500 K": 369, "700 K": 345}, "D3(BJ)_dispersion's_part_of_PBE0's_value_kJ_per_mol": 1.4}, "the_broken_bond_in_PBE0-D3(BJ)": {"ligand": "F", "distances_Å": {"Pb–F": 2.036}, "bond_order": 0.66, "relaxed_force_constant_N_per_m": 289, "ligand's_intrinsic_charge_e": -0.62, "ligand's_Bader_charge_e": -0.72, "electronic_energy_to_part_the_unrelaxed_fragments_kJ_per_mol": 479, "their_relaxation_afterwards_kJ_per_mol": {"the rest": 0, "the ligand": 0}}, "ceilings_on_the_rate": {"method": "A rough ceiling, as no path was searched: the equilibrium constant, times the rate at which the two products would rejoin if every collision of hard spheres 5 Å across did so, and at most kT/h. A barrier to rejoining, a change of spin or the need to line up makes the real rate lower, perhaps by powers of ten. It's the forward rate alone, in the high-pressure limit, so a small molecule at a reactor's pressure can be far slower, and a surface far faster. The rates aren't checked against measurements, and an error of 10 kJ/mol changes one 8-fold at 300 °C. The methods share their entropies, whose error can be tenfold too, and isn't in the spread.", "200 °C": {"log10_of_the_rate_per_s": {"ωB97M-V": -31.1, "PBE0-D3(BJ)": -30.3, "r²SCAN-D4": -31.9, "ωB97M(2)": -31.4, "CCSD(T)": -31.0}, "spread_across_methods_in_powers_of_ten": 1.7, "in_ωB97M-V": {"set_by": "the products' parting", "ΔH_kJ_per_mol": 428, "log10_of_the_prefactor_of_exp(−ΔH/RT)_per_s": 16.2}}, "300 °C": {"log10_of_the_rate_per_s": {"ωB97M-V": -22.9, "PBE0-D3(BJ)": -22.2, "r²SCAN-D4": -23.6, "ωB97M(2)": -23.1, "CCSD(T)": -22.8}, "spread_across_methods_in_powers_of_ten": 1.4, "in_ωB97M-V": {"set_by": "the products' parting", "ΔH_kJ_per_mol": 428, "log10_of_the_prefactor_of_exp(−ΔH/RT)_per_s": 16.2}}, "400 °C": {"log10_of_the_rate_per_s": {"ωB97M-V": -17.1, "PBE0-D3(BJ)": -16.5, "r²SCAN-D4": -17.7, "ωB97M(2)": -17.3, "CCSD(T)": -17.1}, "spread_across_methods_in_powers_of_ten": 1.2, "in_ωB97M-V": {"set_by": "the products' parting", "ΔH_kJ_per_mol": 429, "log10_of_the_prefactor_of_exp(−ΔH/RT)_per_s": 16.1}}}, "species": [{"species": "PbF2", "name": "lead difluoride", "formula": "F2Pb", "spin": "singlet", "spins_tried": ["singlet", "triplet"], "starts_relaxed": {"by the learned potential": 14, "by DFT, until clearly higher": 6}, "in_PBE0-D3(BJ)": {"bonds_to_the_centre": [{"ligand": "F", "count": 2, "distances_Å": {"Pb–F": 2.036}, "bond_order": 0.66, "relaxed_force_constant_N_per_m": 289, "ligand's_intrinsic_charge_e": -0.62}], "angles_degrees": {"F–Pb–F": [96]}, "centre's_charge_e": {"intrinsic": 1.24, "Bader": 1.44}, "dipole_moment_D": 4.92, "highest_filled_level_eV": -9.09, "orbital_gap_eV": 6.26, "zero_point_energy_kJ_per_mol": 7.4, "entropy_at_298_K_J_per_mol_K": 292, "strongest_harmonic_infrared_bands_[cm⁻¹,km/mol]": [[160, 8], [524, 131], [546, 93]], "atoms_Å": "Pb 0.000 0.000 0.000; F -1.848 -0.801 0.297; F 0.677 -1.473 -1.231"}}, {"species": "PbF", "name": "lead monofluoride", "formula": "FPb", "spin": "doublet", "⟨S²⟩_in_ωB97M-V": 0.753, "spins_tried": ["doublet", "quartet"], "starts_relaxed": {"by the learned potential": 18, "by DFT, until clearly higher": 2}, "in_PBE0-D3(BJ)": {"bonds_to_the_centre": [{"ligand": "F", "count": 1, "distances_Å": {"Pb–F": 2.052}, "bond_order": 0.69, "relaxed_force_constant_N_per_m": 276, "ligand's_intrinsic_charge_e": -0.62}], "centre's_charge_e": {"intrinsic": 0.62, "Bader": 0.72}, "centre's_intrinsic_spin_population": 0.97, "dipole_moment_D": 3.49, "highest_filled_level_eV": -4.76, "orbital_gap_eV": 1.79, "zero_point_energy_kJ_per_mol": 3.1, "entropy_at_298_K_J_per_mol_K": 250, "strongest_harmonic_infrared_bands_[cm⁻¹,km/mol]": [[519, 109]], "atoms_Å": "Pb 0.000 0.000 0.000; F -0.142 -2.033 0.237"}}, {"species": "F", "name": "fluorine atom", "formula": "F", "smiles": "[F]", "spin": "doublet", "⟨S²⟩_in_ωB97M-V": 0.752}], "run_times": ["search over shapes, conformers and spins, with the learned potential OrbMol-v2, 2 runs (2 to 3 atoms): 12 s each on 4 vCPUs (AMD EPYC).", "PBE0-D3(BJ) relaxations and vibrations, in the DFT code, 3 runs (1 to 3 atoms): 4 to 313 s each on 4 vCPUs (AMD EPYC).", "single points in four functionals, with PBE0's charges and bond orders, in the DFT code, 3 runs (1 to 3 atoms): 3 to 71 s each on 4 vCPUs (AMD EPYC).", "PBE0 single points without and with spin–orbit coupling, in the DFT code, 3 runs (2 to 3 atoms): 3 to 16 s each on 4 vCPUs (AMD EPYC).", "CCSD(T) in a triple-zeta basis, and MP2 in a quadruple-zeta one, in the DFT code (3 atoms): 12 s on 8 vCPUs (AMD EPYC).", "CCSD(T) in a triple-zeta basis, and MP2 in a quadruple-zeta one, in the DFT code, 2 runs (1 to 2 atoms): 4 to 23 s each on 4 vCPUs (AMD EPYC).", "PBE0-D3(BJ) single points of the two unrelaxed fragments, in the DFT code (2 atoms): 11 s on 4 vCPUs (AMD EPYC)."]}